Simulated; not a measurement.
{"formula": "HfTiGe4", "space_group": "Amm2", "property": "optical response and colour of a metal", "method": {"name": "r²SCAN", "program": "dft", "known_error": "In our tests on 21 metals, its reflectance near 633 nm missed the measured one by 4 percentage points in the median, but by 19 to 28 in copper, TiN and AuAl₂, and in an earlier test by 38 in VN."}, "notes": ["The spectrum is that of independent particles, without local fields or spin–orbit coupling. The free electrons' damping isn't calculated, but taken as 0.1 eV. The transitions between bands are smeared by 0.1 eV, and their lifetimes, which would smooth peaks and dips, are left out.", "A reflectance is a flat surface's at normal incidence, and the colour is that of its mirror reflection in daylight. They and ε are means over polarisations. The film is free-standing and has that mean ε, and the sunlight is AM1.5G. The sphere is far smaller than the wavelength, and a value for a range is a mean over photon energy.", "The lowest plasmon is taken as the first energy at which ε₁ rises through zero with an ε₂ under 2, or under 5 if that zero is sharp. The strongest peak of energy loss can lie far higher. Over 8 eV ε₁ often grazes zero, so the plasmon can be many eV wide, and another zero could have counted. Its energy hasn't been tested against measurement."], "values": {"unscreened_plasma_energy_of_free_electrons_eV": 3.01, "least_unscreened_plasma_energy_over_polarisations_eV": 1.92, "polarisation_of_plasmon_and_onset": "along a", "lowest_plasmon_eV": 18.34, "interband_onset_eV": null, "reflectance_percent": {"450 nm": 55, "550 nm": 55, "633 nm": 56, "650 nm": 56}, "permittivity_at_633_nm": {"ε1": 9.8, "ε2": 29}, "interband_ε2": {"0.5 eV": 66, "0.75 eV": 42, "1 eV": 33, "1.25 eV": 29, "1.5 eV": 29, "2 eV": 29, "3 eV": 23, "5 eV": 15}, "colour_CIELAB": {"L*": 79, "a*": 2, "b*": 0, "C*": 2}, "sunlight_absorbed_by_an_opaque_piece_percent": 43, "daylight_through_a_10_nm_film_percent": 16, "width_of_hyperbolic_range_eV": 0.0, "absorption_of_a_small_sphere_in_water_um2_per_um3": {"400 to 700 nm": 9.3, "700 to 1350 nm": 3.6}, "mean_interband_ε2_from_800_to_2500_nm": 37}, "structure": {"cell": {"a": 3.709, "b": 3.725, "c": 14.726}, "sites": [["Hf", "2a", 0, 0, 0], ["Ti", "2b", 0.5, 0, 0.2132], ["Ge", "2a", 0, 0, 0.3533], ["Ge", "2a", 0, 0, 0.6723], ["Ge", "2b", 0.5, 0, 0.5525], ["Ge", "2b", 0.5, 0, 0.8527]], "relaxed_in": "r²SCAN", "starting_structure": "a calculated one, made by putting other elements into a structure from the Materials Project or the Crystallography Open Database and relaxing it with the learned potential PET-OMat"}, "ground_state": {"method": "r²SCAN", "program": "dft", "energy_above_hull_meV_per_atom": 52, "magnetic_order": "none"}, "notes_on_the_results": {"notes": ["The free electrons' plasma energy is 3.01 eV (3.5 along a, 3.4 along b and 1.9 along c). The plasmon is given for light polarised along a, where the crystal conducts best. That polarisation's ε₁ first rises through zero at 0.69 eV, but with an ε₂ of 47 that is too damped to count as a plasmon. The lowest zero that is sharp, or has little loss, is the plasmon at 18.34 eV.", "For light polarised along a, the ε₂ of the transitions between bands is already over 1 at 0.3 eV, the lowest energy that is looked at, so no onset is given. A clear window, in which it stays under 1 just above the plasmon, is looked for only where the plasmon lies under 5 eV.", "At 633 nm, depending on the polarisation, it reflects 54% along a, 59% along b and 57% along c, a contrast of 5 points.", "The absorption of a small sphere of it in water has no strong, clear peak between 0.5 and 5 eV, but rises to 36 μm² per μm³ by 5 eV. The sphere's plasmon needs ε₁ near −3.5 and a small ε₂.", "From 0.3 eV, the lowest energy that is looked at, to 1.18 eV, ε₁ is negative for one polarisation and positive for another, and that is the widest of several such stretches. But to count as hyperbolic it has to be larger in size than ε₂ in both, and no such range is 0.05 eV wide. Within that stretch it comes nearest at 0.30 eV, where ε is −42 + 113i along a, 9.3 + 145i along b and 21 + 43i along c."]}, "run_times": {"this_property": ["r²SCAN single point with independent-particle optics (6 atoms, 576 k-points, 41 empty bands, k·p interpolation between the k-points): 31 min on 4 vCPUs (AMD EPYC)."]}}